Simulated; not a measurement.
{"series": "Loss of Cl from MCl2(NMe2)2 as a radical, in the gas", "what_changes": "the central atom, M", "about": "These values are gathered from the members' own records, and the series may have further members that aren't given here. A pair of members is compared in the methods that have both. The methods disagree on it if two put it in opposite orders, each by more than any stated margin, and it's otherwise too close to tell if one is within that margin. Signs are counted likewise. A percentage is null where the mean size is within the margin. Agreement between methods doesn't show that they're right.", "quantities": [{"quantity": "the reaction's enthalpy at 298 K, in kJ/mol", "methods_and_checks": [{"for": ["TiCl2(NMe2)2", "ZrCl2(NMe2)2", "HfCl2(NMe2)2"], "about": "Single points, in Gaussian bases, on PBE0-D3(BJ) structures, with shared vibrational and spin–orbit terms. CCSD(T) is in a triple-zeta basis, with MP2's correction to quadruple zeta. A member may never have been made. The check that follows covers only the members that are marked as within it. On 30 measured transition metals' bond enthalpies (nearly all to F, Cl or methyl, and none of them to Zr or Hf), ωB97M-V is off by a mean of 18 kJ/mol (4.8%), and passes the marks that were set beforehand."}, {"for": ["SiCl2(NMe2)2", "GeCl2(NMe2)2", "SnCl2(NMe2)2"], "about": "Single points, in Gaussian bases, on PBE0-D3(BJ) structures, with shared vibrational and spin–orbit terms. CCSD(T) is in a triple-zeta basis, with MP2's correction to quadruple zeta. A member may never have been made. The check that follows covers only the members that are marked as within it. On 36 measured main-group bond enthalpies (nearly all to H, halogens or alkyls, and none of them to Ga or In), ωB97M-V is off by a mean of 10 kJ/mol (3.1%), and passes the marks that were set beforehand."}], "members": [{"member": "TiCl2(NMe2)2", "note": "It's within the check.", "ωB97M-V": 425.7, "PBE0-D3(BJ)": 434.5, "r²SCAN-D4": 461.6, "ωB97M(2)": 450.0, "CCSD(T)": 448.7}, {"member": "ZrCl2(NMe2)2", "ωB97M-V": 509.1, "PBE0-D3(BJ)": 500.4, "r²SCAN-D4": 505.3, "ωB97M(2)": 506.7, "CCSD(T)": 500.7}, {"member": "HfCl2(NMe2)2", "ωB97M-V": 532.6, "PBE0-D3(BJ)": 521.5, "r²SCAN-D4": 526.1, "ωB97M(2)": 529.5, "CCSD(T)": 525.5}, {"member": "SiCl2(NMe2)2", "note": "It's within the check.", "ωB97M-V": 489.3, "PBE0-D3(BJ)": 468.1, "r²SCAN-D4": 464.3, "ωB97M(2)": 482.7, "CCSD(T)": 475.7}, {"member": "GeCl2(NMe2)2", "note": "It's within the check.", "ωB97M-V": 396.8, "PBE0-D3(BJ)": 387.8, "r²SCAN-D4": 378.8, "ωB97M(2)": 400.8, "CCSD(T)": 398.1}, {"member": "SnCl2(NMe2)2", "note": "It's within the check. The DFT code warned of SnCl(NMe2)2 in CCSD(T) (reference not lowest), so that method's value is less sure.", "ωB97M-V": 364.5, "PBE0-D3(BJ)": 345.6, "r²SCAN-D4": 330.4, "ωB97M(2)": 364.0, "CCSD(T)": 354.8}], "agreement": {"margin": 4.0, "all methods": {"on_each_member's_sign": {"agree": 6, "disagree": 0}, "on_each_pair's_order": {"agree": 14, "disagree": 0, "too_close_to_tell": 1}}, "PBE0-D3(BJ) against ωB97M-V": {"on_each_member's_sign": {"agree": 6, "disagree": 0}, "on_each_pair's_order": {"agree": 15, "disagree": 0}, "mean_difference": -10.0, "mean_absolute_difference_as_percent_of_the_mean_size": 2.9, "mean_absolute_difference_in_changes_between_members_as_percent_of_their_mean_size": 14.7}, "r²SCAN-D4 against ωB97M-V": {"on_each_member's_sign": {"agree": 6, "disagree": 0}, "on_each_pair's_order": {"agree": 14, "disagree": 0, "too_close_to_tell": 1}, "mean_difference": -8.58, "mean_absolute_difference_as_percent_of_the_mean_size": 4.5, "mean_absolute_difference_in_changes_between_members_as_percent_of_their_mean_size": 34.3}, "ωB97M(2) against ωB97M-V": {"on_each_member's_sign": {"agree": 6, "disagree": 0}, "on_each_pair's_order": {"agree": 15, "disagree": 0}, "mean_difference": 2.62, "mean_absolute_difference_as_percent_of_the_mean_size": 1.5, "mean_absolute_difference_in_changes_between_members_as_percent_of_their_mean_size": 14.3}, "CCSD(T) against ωB97M-V": {"on_each_member's_sign": {"agree": 6, "disagree": 0}, "on_each_pair's_order": {"agree": 15, "disagree": 0}, "mean_difference": -2.42, "mean_absolute_difference_as_percent_of_the_mean_size": 2.3, "mean_absolute_difference_in_changes_between_members_as_percent_of_their_mean_size": 17.5}}}, {"quantity": "the length of the bond that breaks, in Å", "methods_and_checks": ["Relaxed in PBE0-D3(BJ), in the DFT code. On 33 measured gas-phase bond lengths, PBE0-D3(BJ) is off by a mean of 0.009 Å (0.5%), and passes the marks that were set beforehand."], "members": [{"member": "TiCl2(NMe2)2", "PBE0-D3(BJ)": 2.241}, {"member": "ZrCl2(NMe2)2", "PBE0-D3(BJ)": 2.387}, {"member": "HfCl2(NMe2)2", "PBE0-D3(BJ)": 2.362}, {"member": "SiCl2(NMe2)2", "PBE0-D3(BJ)": 2.062}, {"member": "GeCl2(NMe2)2", "PBE0-D3(BJ)": 2.156}, {"member": "SnCl2(NMe2)2", "PBE0-D3(BJ)": 2.331}]}]}